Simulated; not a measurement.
{"formula": "HfZr3Si4", "space_group": "Pm", "property": "band gap", "method": {"name": "HSE06, without phonons or spin–orbit coupling, but for the values that name the coupling", "program": "dft", "known_error": "In our tests HSE06 closed several narrow gaps, of up to 0.3 eV, and an optical one of 0.75 eV. A zero can also be false where the real crystal has a lower symmetry."}, "values": {"band_gap_eV": 0.0, "band_gap_with_spin_orbit_eV": 0.0}, "structure": {"cell": {"a": 5.295, "b": 3.787, "c": 6.972, "beta": 90.11}, "sites": [["Hf", "1a", 0, 0, 0], ["Zr", "1a", 0.2498, 0, 0.4996], ["Zr", "1b", 0.5007, 0.5, 0.8513], ["Zr", "1b", 0.7505, 0.5, 0.3501], ["Si", "1a", 0.5129, 0, 0.1317], ["Si", "1a", 0.7386, 0, 0.6333], ["Si", "1b", 0.0128, 0.5, 0.7199], ["Si", "1b", 0.2368, 0.5, 0.2164]], "relaxed_in": "r²SCAN", "starting_structure": "a calculated one from the Open Quantum Materials Database"}, "ground_state": {"method": "r²SCAN", "program": "dft", "energy_above_hull_meV_per_atom": 1, "band_gap_eV": 0.0, "band_gap_with_spin_orbit_eV": 0.0, "magnetic_order": "none"}, "notes_on_the_results": {"notes": ["When HSE06 is made self-consistent with spin–orbit coupling, any gap is still under 0.05 eV."]}, "run_times": {"this_property": ["HSE06 single point with band energies (8 atoms, 96 k-points, bands at 12 k-points): 2.8 min on 16 vCPUs (AMD EPYC).", "HSE06+SOC single point with band energies (8 atoms, 96 k-points, bands at 2 k-points): 9.0 min on 16 vCPUs (AMD EPYC).", "Together these used 3.1 vCPU-hours."]}}